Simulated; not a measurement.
{"formula": "BaSrHgSn", "space_group": "F-43m", "property": "refractive index and optical absorption", "method": {"name": "r²SCAN by independent particles, moved to HSE06's gap, without excitons, local fields, phonons or spin–orbit coupling", "program": "dft", "known_error": "In our test on PbTe, whose gap spin–orbit coupling nearly closes, this method falsely made it a solar cell of 28% efficiency."}, "notes": ["The remaining notes are on the crystal's structure and ground state.", "The ground state's two gaps alone don't show whether spin–orbit coupling has inverted the bands.", "With spin–orbit coupling a gap in r²SCAN is usually too narrow, unless the bands are inverted, so it needn't be nearer the real one than the gap without."], "caution": "Some of these results are doubtful; see the notes after them.", "values": {"refractive_index_at_long_wavelengths": 6.09, "electronic_permittivity": 37.1, "refractive_index_at_589_nm": 2.61, "abbe_number": null, "onset_of_direct_absorption_at_1_per_μm_eV": 0.7, "onset_above_band_gap_eV": 0.31, "onset_of_direct_absorption_at_10_per_μm_eV": 0.78, "direct_absorption_at_589_nm_per_μm": 64, "efficiency_of_an_ideal_solar_cell_0.5_μm_thick_by_direct_absorption_percent": 8.2}, "structure": {"cell": {"a": 8.257}, "sites": [["Ba", "4a", 0, 0, 0], ["Sr", "4b", 0.5, 0.5, 0.5], ["Hg", "4c", 0.25, 0.25, 0.25], ["Sn", "4d", 0.75, 0.75, 0.75]], "relaxed_in": "r²SCAN", "starting_structure": "a calculated one from the Alexandria database"}, "ground_state": {"method": "r²SCAN", "program": "dft", "energy_above_hull_meV_per_atom": 6, "magnetic_order": "none"}, "notes_on_the_results": {"notes": ["Spin–orbit coupling takes much of HSE06's least direct gap, so this spectrum, which lacks it, may be far from the real one.", "Every transition is moved up by 0.13 eV, which makes the least direct gap 0.70 eV, as in HSE06. The band gap in HSE06 is 0.39 eV, and without phonons nothing is absorbed between the two.", "The transition across r²SCAN's least direct gap, at L, is allowed: its Kane energy 2|p|²/m is 5.45 eV, as a mean over polarisations. That is summed over the 2 transitions within about 0.03 eV of the lowest.", "Up to 8 eV, the mean ε₂, smoothed by 0.1 eV, has peaks of 75 at 0.9 eV, 21 at 2.3 eV and 5.5 at 5.0 eV.", "Light of 589 nm lies above the direct gap, so the index there is the real part of a complex one, which we haven't tested and which can change fast with the wavelength. The index doesn't rise from 656 nm to 486, where it is 2.76 and 1.69, so it has no Abbe number.", "Sunlight (AM1.5G) offers 67.0 mA/cm² above the band gap of 0.39 eV, of which a film 500 nm thick on a mirror, with no reflection at its front, absorbs 60.4 by direct transitions. With only the radiative loss of a perfect absorber with that gap, a film's efficiency would be 8.2%.", "Spin–orbit coupling, which is left out, narrows the least direct gap by 0.43 eV, and may move the onsets by as much. A solar cell's efficiency could be far from this one.", "Spin–orbit coupling may invert these bands, which would make this spectrum's edge false.", "The onsets share the error of HSE06's gap. In our tests on 27 semiconductors to which it gave under 1 eV, HSE06 missed the measured gap by 0.2 eV on average.", "The remaining notes are on the crystal's structure and ground state.", "In r²SCAN, a gap as narrow as this crystal's is often half the real one, or less."]}, "run_times": {"this_property": ["HSE06 single point with band energies (4 atoms, 5×5×5 k-mesh, bands at 4 k-points): 21 s on 16 vCPUs (Intel Xeon).", "r²SCAN single point with independent-particle optics (4 atoms, 6×6×6 k-mesh, 62 bands, k·p interpolation between the k-points): 16 s on 4 vCPUs (AMD EPYC).", "r²SCAN single point with independent-particle optics (4 atoms, 6×6×6 k-mesh, 1 k-point for the optics, 18 empty bands): 6 s on 4 vCPUs (AMD EPYC).", "Together these used 7.1 vCPU-minutes."]}}